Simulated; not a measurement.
{"formula": "Sc5MgAu6", "space_group": "Immm", "property": "Mössbauer parameters", "of": {"nucleus": "197Au"}, "method": {"name": "r²SCAN", "program": "dft", "known_error": "Those of linear gold(I) were 11 to 38% too small, and those of square-planar gold(III) up to 1.9 mm/s off, most of all where the measured one is near zero."}, "notes": ["Spin–orbit coupling is left out, which can move the gradients at and beside Au. In our tests it moved some heavy elements' by next to nothing, and Bi's in Bi₂Se₃ by over half.", "The line was fitted to shifts from −1.47 to +2.45 mm/s, so one outside that range may be further off."], "caution": "Some of these results are doubtful; see the notes after them.", "structure": {"cell": {"a": 4.747, "b": 6.784, "c": 14.259}, "sites": [["Sc", "2a", 0, 0, 0], ["Sc", "4i", 0, 0, 0.3388], ["Sc", "4j", 0.5, 0, 0.168], ["Mg", "2d", 0.5, 0, 0.5], ["Au", "4h", 0, 0.259, 0.5], ["Au", "8l", 0, 0.2413, 0.1721]], "relaxed_in": "r²SCAN", "starting_structure": "a calculated one from the Alexandria database"}, "values": {"sites": {"Au1": {"isomer_shift_mm_per_s": null, "quadrupole_splitting_mm_per_s": 0.22, "Vzz_1e21_V_per_m2": 1.95, "asymmetry": 0.5, "Vzz_axis": "along a"}, "Au2": {"isomer_shift_mm_per_s": null, "quadrupole_splitting_mm_per_s": 0.28, "Vzz_1e21_V_per_m2": 2.63, "asymmetry": 0.03, "Vzz_axis": "along its bonds to Mg and Sc"}}}, "ground_state": {"method": "r²SCAN", "program": "dft", "energy_above_hull_meV_per_atom": 7, "magnetic_order": "none"}, "notes_on_the_results": {"notes": ["The parameters are for atoms at rest. Velocities are for the γ ray of 77.3 keV. The splitting has the sign of eQVzz, for the ground level's tabulated quadrupole moment Q of +547 mb (Stone, IAEA, INDC(NDS)-0833, 2021). A site's number counts its element's sites in the structure's order.", "At Au1 the isomer shift comes out as +5.85 mm/s.", "At Au1, a coarser mesh of k-points changes the quadrupole splitting by 0.04 mm/s.", "At Au2 the isomer shift comes out as +5.57 mm/s.", "At Au2, a coarser mesh of k-points changes the quadrupole splitting by 0.05 mm/s.", "By Löwdin's projections in the DFT code, Au1's d orbitals hold 9.64 electrons, and dxy + dx²−y² − (dxz + dyz)/2 − dz² is −0.02, with z along the axis of Vzz; Au2's d orbitals hold 9.62 electrons, and dxy + dx²−y² − (dxz + dyz)/2 − dz² is −0.02, with z along the axis of Vzz. These counts move charge from anions to cations, so they compare only between sites with like neighbours, and to about 0.03 electron. A positive imbalance makes Vzz more positive, but uneven p orbitals, which aren't counted, often outweigh it.", "The isomer shift is against a source in Pt, from the density at the nucleus by a straight line that is fitted to the measured shifts of 12 sites. It misses those by nearly a fifth of their range, so the shift isn't given as a value."]}, "run_times": {"this_property": ["r²SCAN single point with electric field gradients (12 atoms, 960 k-points): 75 s on 4 vCPUs (Intel Xeon).", "r²SCAN single point with electric field gradients on a coarser k-mesh as a check (12 atoms, 432 k-points): 37 s on 4 vCPUs (Intel Xeon).", "r²SCAN single point (12 atoms, 432 k-points): 10 s on 16 vCPUs (AMD EPYC).", "Together these used 10 vCPU-minutes."]}}